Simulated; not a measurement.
{"formula": "NiRu2Rh2", "space_group": "C2/c", "property": "plasma frequency and Fermi velocity", "method": {"name": "r²SCAN", "program": "The DFT code and BoltzTraP2 26.3.1", "known_error": "In our tests on 28 metals, its plasma frequencies missed the measured ones by 13% in the median and were mostly too high, most of all in the magnets Fe and FeSn, at 1.7 and 2.6 times the measured."}, "notes": ["BoltzTraP2 interpolated the bands from 10021 irreducible k-points. The sums over the Fermi surface are at 300 K, without spin–orbit coupling. The plasma frequency is Drude's, unscreened. All electrons are taken to have one mean free path λ, which isn't calculated. Correlations that make electrons heavier are left out.", "These are the figures of the magnetic order that is given, and can change much with that order.", "The remaining notes are on the crystal's structure and ground state.", "r²SCAN can give a metal moments that are too large, or that the real one lacks, and can choose the wrong order."], "structure": {"cell": {"a": 8.976, "b": 4.606, "c": 6.776, "beta": 111.13}, "sites": [["Ni", "4e", 0, 0.1698, 0.25], ["Ru", "8f", 0.1005, 0.3335, 0.9475], ["Rh", "8f", 0.1952, 0.1634, 0.6448]], "relaxed_in": "r²SCAN", "starting_structure": "a calculated one from the Alexandria database"}, "values": {"plasma_frequency_eV": 3.91, "rms_fermi_velocity_1e5_m_per_s": 2.6, "resistivity_times_mean_free_path_1e-16_ohm_m2": 9.47, "lowest_plasma_frequency_eV": 3.68, "highest_plasma_frequency_eV": 4.1, "resistivity_times_mean_free_path_along_best_axis_1e-16_ohm_m2": 8.78, "resistivity_times_mean_free_path_along_worst_axis_1e-16_ohm_m2": 10.8, "spin_polarisation_of_current_percent": -27}, "ground_state": {"method": "r²SCAN", "program": "dft", "energy_above_hull_meV_per_atom": 72, "magnetic_order": "ferromagnetic"}, "notes_on_the_results": {"notes": ["The plasma frequency is 4.10 eV at 17° from the normal to the ab plane, 3.93 at 17° from a and 3.68 along b, with a root mean square of 3.91.", "The resistivity times λ is 8.78 × 10⁻¹⁶ Ω m² normal to the bc plane, 9.06 along c and 10.8 along b, with a harmonic mean of 9.47.", "The mean plasma frequency is 2.35 eV for the majority spin and 3.12 eV for the minority spin, which add in squares. In these sums the two spins have 0.52 and 0.61 states per eV and atom, with root-mean-square velocities of 2.31 and 2.83 × 10⁵ m/s. With one relaxation time, the current's spin polarisation is 27%, in favour of the minority spin."]}, "run_times": {"this_property": ["r²SCAN single point with band energies, 40 runs (10 atoms, 720 k-points, spin-polarised): from 28 s (bands at 382 k-points) to 2.2 min (bands at 455 k-points) on 16 vCPUs, summing to 49 min.", "BoltzTraP2, band interpolation and Boltzmann transport, 3 runs (10 atoms): from 9 s (19 bands, 152 irreducible k-points) to 16 s (20 bands, 1,146 irreducible k-points) on 4 vCPUs (AMD EPYC), summing to 35 s.", "BoltzTraP2, band interpolation and Boltzmann transport, 2 runs (10 atoms, 20 bands): 70 s (3,349 irreducible k-points) and 5.2 min (10,021 irreducible k-points) on 32 vCPUs (AMD EPYC).", "Together these used 16 vCPU-hours."]}}